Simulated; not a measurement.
{"formula": "Mg3RhPd", "space_group": "Cmcm", "property": "plasma frequency and Fermi velocity", "method": {"name": "r²SCAN", "program": "The DFT code and BoltzTraP2 26.3.1", "known_error": "In our tests on 28 metals, its plasma frequencies missed the measured ones by 13% in the median and were mostly too high, most of all in the magnets Fe and FeSn, at 1.7 and 2.6 times the measured."}, "notes": ["BoltzTraP2 interpolated the bands from 1454 irreducible k-points. The sums over the Fermi surface are at 300 K, without spin–orbit coupling. The plasma frequency is Drude's, unscreened. All electrons are taken to have one mean free path λ, which isn't calculated. Correlations that make electrons heavier are left out."], "values": {"plasma_frequency_eV": 4.99, "rms_fermi_velocity_1e5_m_per_s": 7.99, "resistivity_times_mean_free_path_1e-16_ohm_m2": 17.2, "lowest_plasma_frequency_eV": 4.78, "highest_plasma_frequency_eV": 5.27, "resistivity_times_mean_free_path_along_best_axis_1e-16_ohm_m2": 16.9, "resistivity_times_mean_free_path_along_worst_axis_1e-16_ohm_m2": 17.6}, "structure": {"cell": {"a": 4.442, "b": 16.639, "c": 4.441}, "sites": [["Mg", "4c", 0, 0.0655, 0.25], ["Mg", "4c", 0, 0.2496, 0.25], ["Mg", "4c", 0, 0.4322, 0.25], ["Rh", "4c", 0, 0.8464, 0.25], ["Pd", "4c", 0, 0.6558, 0.25]], "relaxed_in": "r²SCAN", "starting_structure": "a calculated one from the Alexandria database"}, "ground_state": {"method": "r²SCAN", "program": "dft", "energy_above_hull_meV_per_atom": 7, "magnetic_order": "none"}, "notes_on_the_results": {"notes": ["The plasma frequency is 5.27 eV along b, 4.91 along c and 4.78 along a, with a root mean square of 4.99. On their own k-mesh, these sums have 0.24 states per eV and atom at the Fermi level.", "The resistivity times λ is 16.9 × 10⁻¹⁶ Ω m² along c, 17.2 along b and 17.6 along a, with a harmonic mean of 17.2."]}, "run_times": {"this_property": ["r²SCAN single point with band energies, 8 runs (10 atoms, 280 k-points): from 7 s (bands at 88 k-points) to 18 s (bands at 320 k-points) on 16 vCPUs (AMD EPYC), summing to 1.8 min.", "BoltzTraP2, band interpolation and Boltzmann transport, 4 runs (10 atoms, 7 bands): from 9 s (88 irreducible k-points) to 23 s (1,454 irreducible k-points) on 4 vCPUs (AMD EPYC), summing to 56 s.", "Together these used 33 vCPU-minutes."]}}